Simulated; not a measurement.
{"series": "desorption of a group V dimer, as the top layers change (reaction: 2 P (top layer) → P₂(g) + a dimer vacancy; crystal: Si; face: (001)-2×1; cover of the other sites: none; strain: strained by −3.0% in its plane; at the two atoms of one dimer (bare P and bare P))", "what_changes": "the top layers", "about": "These values are gathered from the members' own records, and the series may have further members that aren't given here. A pair of members is compared in the methods that have both. The methods disagree on it if two put it in opposite orders, each by more than any stated margin, and it's otherwise too close to tell if one is within that margin. Signs are counted likewise. A percentage is null where the mean size is within the margin. Agreement between methods doesn't show that they're right.", "quantities": [{"quantity": "the reaction energy, in eV", "methods_and_checks": ["Plane-wave PAW DFT on slabs in the DFT code, with no zero-point terms. A learned potential proposed the structures, r²SCAN+rVV10 converged them, and any other method is a single point on those. This sort of step hasn't been checked against measurements. Where 17 of our saddles' energies from the gas were set against experiments, mostly for small molecules on silicon and metals, r²SCAN+rVV10 was off by 0.38 eV on average (70% of their mean size), and too low in 16. On the same structures the error was 0.30 eV (55%) in rev-vdW-DF2, 0.28 eV (51%) in RPBE. RPBE has no dispersion term, so can put a state that dispersion binds, as it does a large adsorbed molecule, far too high. The methods' agreement is therefore also counted without it."], "members": [{"member": "one whole layer of the element that leaves", "note": "Its own record lists a doubt.", "r²SCAN+rVV10": 6.3, "HSE06-D3(BJ)": 6.66, "rev-vdW-DF2": 6.01, "RPBE": 5.34}, {"member": "the crystal's own", "r²SCAN+rVV10": 4.48, "HSE06-D3(BJ)": 5.05, "rev-vdW-DF2": 4.04, "RPBE": 3.3}], "agreement": {"margin": 0.03, "all methods but RPBE": {"on_each_member's_sign": {"agree": 2, "disagree": 0}, "on_each_pair's_order": {"agree": 1, "disagree": 0}}, "all methods": {"on_each_member's_sign": {"agree": 2, "disagree": 0}, "on_each_pair's_order": {"agree": 1, "disagree": 0}}, "HSE06-D3(BJ) against r²SCAN+rVV10": {"on_each_member's_sign": {"agree": 2, "disagree": 0}, "on_each_pair's_order": {"agree": 1, "disagree": 0}, "mean_difference": 0.465, "mean_absolute_difference_as_percent_of_the_mean_size": 8.6, "mean_absolute_difference_in_changes_between_members_as_percent_of_their_mean_size": 11.5}, "rev-vdW-DF2 against r²SCAN+rVV10": {"on_each_member's_sign": {"agree": 2, "disagree": 0}, "on_each_pair's_order": {"agree": 1, "disagree": 0}, "mean_difference": -0.365, "mean_absolute_difference_as_percent_of_the_mean_size": 6.8, "mean_absolute_difference_in_changes_between_members_as_percent_of_their_mean_size": 8.2}, "RPBE against r²SCAN+rVV10": {"on_each_member's_sign": {"agree": 2, "disagree": 0}, "on_each_pair's_order": {"agree": 1, "disagree": 0}, "mean_difference": -1.07, "mean_absolute_difference_as_percent_of_the_mean_size": 19.9, "mean_absolute_difference_in_changes_between_members_as_percent_of_their_mean_size": 12.1}}}]}